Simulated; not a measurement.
{"material": "Au(001) on NaCl(001) (rock salt structure)", "family": "metal films on oxides and halides", "design": {"metal": "Au(001)", "substrate": "NaCl(001)"}, "interface": "Au(001) on NaCl(001) (rock salt structure)", "metal_structure": "fcc", "model": "A clean film on a clean face, at 0 K. It is strained to a common cell with at least six of its atoms to a layer, and never to a smaller one or a multiple of that, even where the two lattices match, so it usually meets the face at many different sites. The work of adhesion is the work to part them, or twice the metal's surface energy if that is less. The contact angle follows from it by the Young–Dupré equation.", "method": "r²SCAN+rVV10 with PAW at 450 eV, in the DFT code. The learned potential PET-MAD searched for the face's reconstruction and the film's placing, and DFT relaxed the lowest that it found, with the ceramic's lower half held and the film's outer layers rigid. There is no dipole correction. Each material's crystal and surface energy, and an insulator's band edges, were calculated once beforehand, and aren't among this design's timed runs.", "check_against_measurements": {"summary": "The work of adhesion was compared with published wetting, mostly read at second hand (Harding 1970, Ogino 1973, Li 1992, Gladkikh 2015, and others). Nearly all is of liquid drops, whose works were divided by 0.78, the median ratio of the liquids' measured tensions to the calculated surface energies. On 46 pairs, changes were 0.73 J/m² off, against 0.84 for predicting none, but changes of substrate alone were no better than predicting none, and Fe, Co and Ni on silica came out about 1 J/m² too low. So the least change is supported only for a change of metal. A single contact angle, fitted to all pairs, does better, at 0.60. Pairs that reacted in the laboratory were left out, though some are allowed here, such as Ti on MgO. The angle was not scored, and the height and the barrier are unchecked. Three pairs that were found later, on Y₂O₃ and BaTiO₃, were missed by 0.4 to 0.6 J/m², and leave those figures nearly as they are. Only 16 of the listed crystals were compared, so the rest are unchecked, as are films of Sb, Bi and compounds.", "properties": {"work of adhesion": {"bar": "missed, with an error in a change of 0.73 J/m² where at most 0.45 was allowed, and 73% of signs right where 80% were needed", "least_change_taken_as_resolved": "0.8 J/m²"}}, "failed": {"a work of adhesion's change between two substrates": "an error in a change of 0.68 J/m², against a bar of 0.45 and 0.60 for predicting no change"}}, "work_of_adhesion_J_per_m2": 0.44, "work_to_part_J_per_m2": 0.44, "work_to_part_before_sides_relax_J_per_m2": 0.46, "work_to_part_by_PET_MAD_J_per_m2": 0.18, "contact_angle_degrees": 133, "metal_surface_energy_J_per_m2": 1.39, "ceramic_surface_energy_mean_of_both_faces_J_per_m2": 0.27, "first_layer_above_highest_ceramic_atom_angstrom": 2.99, "first_layer_to_nearest_ceramic_atom": {"Au–Na": {"least_angstrom": 3.12, "mean_angstrom": 3.38}, "Au–Cl": {"least_angstrom": 3.07, "mean_angstrom": 3.46}}, "in_the_top_angstrom_of_a_cell_of_the_bare_face": "1 Cl and 1 Na", "area_angstrom2": 77.5, "film_principal_strains": [0.012, 0.012], "angle_as_laid_between_film_shortest_in_plane_bond_and_face_shortest_repeat_degrees": 26.6, "k_mesh": [3, 3, 1], "electron_barrier_with_HSE06_edges_eV": 3.43, "ceramic_HSE06_gap_on_its_mesh_eV": 6.65, "barrier_range_over_the_middle_atoms_eV": 0.11, "barrier_definition": "The bulk's HSE06 conduction edge, lined up on the electrostatic potential at the slab's middle atoms, less the slab's r²SCAN+rVV10 Fermi level. The range is the span of those atoms' line-ups. That span is between single sites of a thin, relaxed slab, and isn't the mean's error. In 173 test designs the innermost atoms alone moved the mean by at most about 0.25 eV.", "bulk_HSE06_and_r2SCAN_edges_seconds_on_16_CPUs": 3, "structure_relaxed_by_PET_MAD": {"cell_angstrom": [[3.937, 7.873, 0.0], [-7.873, 3.937, 0.0], [0.0, 0.0, 25.825]], "elements": ["Na", "Na", "Na", "Na", "Na", "Cl", "Cl", "Cl", "Cl", "Cl", "Na", "Na", "Na", "Na", "Na", "Cl", "Cl", "Cl", "Cl", "Cl", "Na", "Na", "Na", "Na", "Na", "Cl", "Cl", "Cl", "Cl", "Cl", "Au", "Au", "Au", "Au", "Au", "Au", "Au", "Au", "Au", "Au", "Au", "Au", "Au", "Au", "Au", "Au", "Au", "Au", "Au", "Au", "Au", "Au", "Au", "Au", "Au", "Au", "Au", "Au", "Au", "Au", "Au", "Au", "Au", "Au", "Au", "Au"], "positions_angstrom": [[-1.966, 5.905, 5.595], [-1.966, 9.842, 5.595], [-5.903, 5.905, 5.595], [1.97, 5.905, 5.595], [-1.966, 1.969, 5.595], [-3.935, 3.937, 5.5], [-3.935, 7.873, 5.5], [-7.872, 3.937, 5.5], [0.001, 3.937, 5.5], [0.001, 7.873, 5.5], [-3.937, 3.937, 8.342], [-3.937, 7.873, 8.342], [0.0, 0.0, 8.342], [-0.0, 3.937, 8.342], [-0.0, 7.873, 8.342], [-1.968, 5.905, 8.342], [-1.968, 9.842, 8.342], [-5.905, 5.905, 8.342], [1.968, 5.905, 8.342], [-1.968, 1.968, 8.342], [-1.986, 5.909, 11.148], [-1.958, 9.846, 11.15], [-5.904, 5.892, 11.15], [1.973, 5.908, 11.119], [-1.967, 1.984, 11.148], [-3.935, 3.936, 11.133], [-3.926, 7.891, 11.182], [-7.886, 3.955, 11.182], [0.019, 3.931, 11.19], [-0.012, 7.86, 11.19], [-7.186, 13.874, 14.2], [-4.594, 12.541, 14.152], [-9.806, 15.164, 14.196], [-8.504, 11.21, 14.146], [-5.882, 9.921, 14.247], [-11.132, 12.569, 14.154], [-5.896, 16.489, 14.2], [-3.235, 15.168, 14.147], [-8.51, 17.778, 14.196], [-7.855, 15.828, 16.235], [-5.212, 14.508, 16.199], [-2.621, 13.209, 16.197], [-9.171, 13.186, 16.197], [-6.547, 11.901, 16.218], [-3.906, 10.582, 16.219], [-10.471, 10.595, 16.199], [-7.864, 9.262, 16.216], [-5.227, 7.941, 16.216], [-7.198, 13.863, 18.275], [-4.574, 12.551, 18.275], [-9.823, 15.175, 18.275], [-8.51, 11.238, 18.275], [-5.886, 9.926, 18.275], [-11.135, 12.551, 18.275], [-5.886, 16.487, 18.275], [-3.262, 15.175, 18.275], [-8.51, 17.799, 18.275], [-7.854, 15.831, 20.325], [-5.23, 14.519, 20.325], [-2.606, 13.207, 20.325], [-9.166, 13.207, 20.325], [-6.542, 11.894, 20.325], [-3.918, 10.582, 20.325], [-10.479, 10.582, 20.325], [-7.854, 9.27, 20.325], [-5.23, 7.958, 20.325]]}, "structure_relaxed_by_DFT": {"cell_angstrom": [[3.937, 7.873, 0.0], [-7.873, 3.937, 0.0], [0.0, 0.0, 25.825]], "elements": ["Na", "Na", "Na", "Na", "Na", "Cl", "Cl", "Cl", "Cl", "Cl", "Na", "Na", "Na", "Na", "Na", "Cl", "Cl", "Cl", "Cl", "Cl", "Na", "Na", "Na", "Na", "Na", "Cl", "Cl", "Cl", "Cl", "Cl", "Au", "Au", "Au", "Au", "Au", "Au", "Au", "Au", "Au", "Au", "Au", "Au", "Au", "Au", "Au", "Au", "Au", "Au", "Au", "Au", "Au", "Au", "Au", "Au", "Au", "Au", "Au", "Au", "Au", "Au", "Au", "Au", "Au", "Au", "Au", "Au"], "positions_angstrom": [[-1.966, 5.905, 5.595], [-1.966, 9.842, 5.595], [-5.903, 5.905, 5.595], [1.97, 5.905, 5.595], [-1.966, 1.969, 5.595], [-3.935, 3.937, 5.5], [-3.935, 7.873, 5.5], [-7.872, 3.937, 5.5], [0.001, 3.937, 5.5], [0.001, 7.873, 5.5], [-3.937, 3.937, 8.342], [-3.937, 7.873, 8.342], [0.0, 0.0, 8.342], [0.0, 3.937, 8.342], [0.0, 7.873, 8.342], [-1.968, 5.905, 8.342], [-1.968, 9.842, 8.342], [-5.905, 5.905, 8.342], [1.968, 5.905, 8.342], [-1.968, 1.968, 8.342], [-1.985, 5.9, 11.16], [-1.956, 9.849, 11.164], [-5.899, 5.89, 11.164], [1.971, 5.903, 11.123], [-1.974, 1.982, 11.161], [-3.936, 3.933, 11.128], [-3.923, 7.889, 11.184], [-7.89, 3.953, 11.184], [0.018, 3.924, 11.191], [-0.015, 7.855, 11.192], [-7.193, 13.873, 14.204], [-4.602, 12.544, 14.149], [-9.81, 15.159, 14.199], [-8.515, 11.207, 14.142], [-5.887, 9.917, 14.244], [-11.138, 12.569, 14.15], [-5.912, 16.488, 14.207], [-3.241, 15.168, 14.143], [-8.523, 17.772, 14.202], [-7.86, 15.824, 16.199], [-5.213, 14.508, 16.155], [-2.627, 13.204, 16.152], [-9.173, 13.181, 16.153], [-6.551, 11.896, 16.17], [-3.911, 10.581, 16.172], [-10.477, 10.595, 16.154], [-7.866, 9.259, 16.169], [-5.23, 7.94, 16.171], [-7.2, 13.858, 18.165], [-4.575, 12.546, 18.165], [-9.824, 15.17, 18.165], [-8.512, 11.234, 18.165], [-5.887, 9.921, 18.165], [-11.136, 12.546, 18.165], [-5.887, 16.482, 18.165], [-3.263, 15.17, 18.165], [-8.512, 17.795, 18.165], [-7.856, 15.826, 20.215], [-5.231, 14.514, 20.215], [-2.607, 13.202, 20.215], [-9.168, 13.202, 20.215], [-6.543, 11.89, 20.215], [-3.919, 10.578, 20.215], [-10.48, 10.578, 20.215], [-7.856, 9.265, 20.215], [-5.231, 7.953, 20.215]]}, "run_times": ["search of a film's placings with PET-MAD (66 atoms): 27 s on 16 vCPUs (AMD EPYC).", "r²SCAN+rVV10 relaxation of a slab, 5 runs (30 to 66 atoms): 17 to 106 s each on 16 vCPUs (AMD EPYC, Intel Xeon).", "r²SCAN+rVV10 levels of a slab (66 atoms): 28 s on 16 vCPUs (AMD EPYC)."]}